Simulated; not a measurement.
{"formula": "Fe2VSe3", "space_group": "P2_1/m", "property": "refractive index and optical absorption", "method": {"name": "r²SCAN+rVV10 by independent particles, moved to HSE06's gap, without excitons, local fields, phonons or spin–orbit coupling", "program": "dft", "known_error": "We have no test on magnets, and in our tests on 54 other crystals with direct gaps over 1.2 eV, it missed the refractive index measured below the gap by 3% on average."}, "notes": ["HSE06 can open a false gap in a magnetic chalcogenide, pnictide or intermetallic compound of V, Cr, Fe, Co or Ni that is really a metal, or make a real gap far too wide: in one of our tests three times the measured one.", "The onsets share the error of HSE06's gap. In our tests on 44 magnetic insulators of 3d metals, HSE06 missed the measured gap, mostly an edge of absorption, by 0.7 eV on average, and was usually too wide.", "The remaining notes are on the crystal's structure and ground state.", "r²SCAN's large moments can open a gap in a chalcogenide or pnictide of Fe, Co or Ni that is really a metal, as FeSe is, though a real gap may also be over twice as wide.", "r²SCAN+rVV10 can choose the wrong magnetic order, or give one to a crystal that really has none.", "r²SCAN puts the magnetic metals Cr, Fe and Co too low in energy beside many of their compounds, so this crystal's energy above the hull may be too high."], "caution": "Some of these results are doubtful; see the notes after them.", "values": {"refractive_index_at_long_wavelengths": 3.65, "electronic_permittivity": 13.3, "refractive_index_at_589_nm": 3.45, "refractive_index_at_589_nm_by_polarisation": {"along c": 3.15, "along b": 3.86, "perpendicular to the bc plane": 3.37}, "birefringence_at_long_wavelengths": 1.282, "birefringence_at_589_nm": 0.711, "abbe_number": null, "onset_of_direct_absorption_at_1_per_μm_eV": 0.86, "onset_above_band_gap_eV": 0.31, "onset_of_direct_absorption_at_10_per_μm_eV": 0.92, "direct_absorption_at_589_nm_per_μm": 35, "efficiency_of_an_ideal_solar_cell_0.5_μm_thick_by_direct_absorption_percent": 14.1}, "structure": {"cell": {"a": 7.163, "b": 3.6, "c": 9.548, "beta": 100.42}, "sites": [["Fe", "2e", 0.0542, 0.25, 0.435], ["Fe", "2e", 0.616, 0.25, 0.0899], ["V", "2e", 0.2272, 0.25, 0.7106], ["Se", "2e", 0.5701, 0.25, 0.8323], ["Se", "2e", 0.7122, 0.25, 0.4768], ["Se", "2e", 0.9476, 0.25, 0.1756]], "relaxed_in": "r²SCAN+rVV10", "starting_structure": "a calculated one from the Alexandria database"}, "ground_state": {"method": "r²SCAN+rVV10", "program": "dft", "energy_above_hull_meV_per_atom": 41, "magnetic_order": "antiferromagnetic"}, "notes_on_the_results": {"notes": ["Every transition is moved up by 0.41 eV, which makes the least direct gap 0.63 eV, as in HSE06. The band gap in HSE06 is 0.55 eV, and without phonons nothing is absorbed between the two.", "The transition across r²SCAN+rVV10's least direct gap is forbidden or nearly so: its Kane energy 2|p|²/m is under 0.01 eV. The first transition at that point whose mean Kane energy is 1 eV or more lies 1.44 eV higher.", "Some polarisation reaches 1 per μm at 0.79 eV, and at 1.15 eV all of them do, a spread of 0.36 eV. The first polarisation lies at 33° from c and the last at 26° from a, 86° apart.", "Up to 8 eV, the mean ε₂, smoothed by 0.1 eV, has peaks of 6.0 at 1.0 eV and 11 at 2.0 eV.", "Light of 589 nm lies above the direct gap, so the index there is the real part of a complex one, which we haven't tested and which can change fast with the wavelength. The mean index doesn't rise from 656 nm to 486, where it is 3.76 and 3.12, so it has no Abbe number.", "Sunlight (AM1.5G) offers 64.6 mA/cm² above the band gap of 0.55 eV, of which a film 500 nm thick on a mirror, with no reflection at its front, absorbs 53.8 by direct transitions. With only the radiative loss of a perfect absorber with that gap, a film's efficiency would be 14.1%. That is as uncertain as the absorption near the edge.", "The shift exceeds the gap that it corrects, so the strength of the absorption near the edge is uncertain. Where that absorption is strong, the index is uncertain too, even at long wavelengths. In a magnet one shift for all transitions is crude, and those within an ion's own shell, which colour many such crystals, are missing. Local fields would lower the index and the absorption most for light polarised perpendicular to its layers. In our tests on four layered semiconductors, that index less the one within the layers was 0.2 to 0.6 too high, so a large birefringence may be half the real one, and a small one many times too small or of the wrong sign.", "The remaining notes are on the crystal's structure and ground state.", "Against the structure on which the magnetic orders were first compared, the lowest one's relaxation strains the crystal by up to 2.4% and shifts atoms by up to 0.13 Å."]}, "run_times": {"this_property": ["HSE06 single point with band energies, 3 runs (24 atoms, 18 k-points, spin-polarised): from 62 s to 2.4 min (both of those: bands at 8 k-points) on 32 vCPUs (AMD EPYC), summing to 4.7 min.", "PBEsol+U single point, 4 runs (24 atoms, 8 k-points, spin-polarised): 21 to 34 s each on 4 vCPUs (AMD EPYC), summing to 1.8 min.", "PBEsol+U search for the lowest filling of the orbitals (24 atoms, 8 k-points, spin-polarised, light settings): 2.5 min on 16 vCPUs (AMD EPYC).", "r²SCAN+rVV10 single point with independent-particle optics (24 atoms, 80 k-points, 20-point k-mesh for the optics, 339 bands, k·p interpolation between the k-points, spin-polarised): 3.9 min on 16 vCPUs (Intel Xeon).", "r²SCAN+rVV10 single point with independent-particle optics (24 atoms, 80 k-points, 1 k-point for the optics, 90 empty bands, spin-polarised): 2.0 min on 16 vCPUs (AMD EPYC).", "Together these used 4.9 vCPU-hours."]}}